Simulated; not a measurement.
{"title": "A matched pair for the selective deposition of SiGe or Ge: GeH₄, with no inhibitor, on bare Si and on Si₃N₄", "precursor": "GeH₄ [germane]", "series": ["Selective deposition: each precursor, with no inhibitor, on two surfaces. The first is bare Si(100), with buckled dimers (p(2×2)), and the second is amorphous Si₃N₄ with 4.3 NH₂ and 4.3 NH per nm²", "Selective deposition: GeH₄ [germane], with no inhibitor, on two surfaces. The first is bare Si(100), with buckled dimers (p(2×2)), and the second is each member in turn"], "method": "Plane-wave PAW DFT, on periodic slabs. Learned potentials quenched any glass and proposed the poses and paths, and r²SCAN+rVV10 refined the lowest, so it gives the structures, bond lengths and charges. The other functionals' energies are single points on those structures, with hybrids only where the slab has a gap. A lower pose or path may exist, and only a few sorts of first reaction were searched.", "known_errors": "Such calculations failed our test of whether they predict a measured selectivity. A kinetic rule, which we fixed beforehand, turned their energies into a call of growth on one surface, on the other, or with no selectivity. It was right for 22 of 50 published cases (44%), where always saying “no selectivity” is right for 25. Of the 25 selective cases it got 6 and had 3 backwards, and it called 9 of the other 25 selective. Where all the functionals agreed it was right for 19 of 38. On 24 further cases it got 11, as does that same guess. This tests the slabs, the energies and that rule together, and says nothing of any one energy's accuracy. The simpler comparisons of rates that are given here weren't tested themselves, and neither they nor the methods' agreement should be read as a forecast of whether or where a film grows. Each surface is one small, ideal patch, which is taken to stay as it is. A rate is that of the most reactive site that was found, however scarce, so a face with few such sites can seem as reactive as one with many. Steps, grain boundaries, dirt, later reactions, the precursor's decomposition in the gas and the growth of nuclei are left out, so a ratio of first steps' rates isn't a film's selectivity. This method's transition states missed our check against measurements: r²SCAN+rVV10 put 18 of 19, mostly of small molecules on silicon and metals, lower against the gas than experiments do, and was off by 0.38 eV on average (76% of their mean size, or 3.7 decades in a rate at 250 °C), and rev-vdW-DF2 by 0.30 eV (59%). A second check judged r²SCAN+rVV10's mean errors by pass marks that we fixed beforehand. Its measurements are mostly of small molecules, and its desorptions mostly of weakly bound ones, near 200 K. The 55 free-energy barriers to desorption from metals were 22% off, mostly too high, which passes, but is no better than guessing one value for all (rev-vdW-DF2 was 30% off, mostly too low, and misses). Without Au and Ag r²SCAN+rVV10's error is 32%, which would miss. The 31 on bare oxides and graphite were 18% off, which passes (rev-vdW-DF2 was 29% off, and misses). The 20 prefactors of desorption were 1.5 decades off, mostly too high, which only just passes, but is no better than guessing one value for all. The 16 free-energy barriers to a first reaction on metals were 26% off, mostly too low, which misses (rev-vdW-DF2 was 26% off, mostly too low, and misses). The 14 free-energy barriers to a layer's decomposition on metals were 51% off, mostly too high, which misses, and is no better than guessing one value for all (rev-vdW-DF2 was 50% off, and misses). The worst was four times too high, in a perfect layer that left its fragments no free site, and 3 more layers gave no value. The 10 chances that a precursor reacts at a collision were 4.2 decades off, too high in 8, which misses, and is no better than guessing one value for all (rev-vdW-DF2 was 4.0 decades off, too high in 8, and misses). About half of those references are our estimates from the dose that saturates a face, whereas the calculation is for its best site. The 12 chances that H₂ or CH₄ reacts at a collision with a metal were 1.6 decades off, too high in 12, which passes (rev-vdW-DF2 was 1.0 decades off, too high in 10, and passes). The 43 full layers' densities were 27% off, which misses. On metals the outcome was right for 42 of 43 molecules that react on heating, and 18 of 27 that leave whole, which misses. Another 5 of its slowest cases hadn't ended. No rate was checked for a precursor of Mo, Ru or Hf, on a native oxide, or for any precursor on a layer. The Si₃N₄ slab isn't in its lowest form. The values here count from the slab as it was prepared, unless they say otherwise.", "definitions": "Energies are electronic ones, in eV, with no zero-point term. A binding energy, a top and a reaction energy count from the surface and the molecule apart, and are negative where they lie lower. A reaction's top is its highest saddle, or what stands in for one, and its products may lie higher still. Its barrier is that top above the whole molecule's bound state, as it's given. No barrier was searched between that state and the gas or a path's start, so the desorption barrier is taken as the binding's size. A reaction's values are those of the site where its path was followed, and its product may lie lower at another. A table of the fastest reaction's rates takes each method's own fastest at each temperature. A star marks what is bound to the surface, and ·H a molecule or ligand that has taken up a hydrogen.", "rates": {"about": "Rates are by transition-state theory, from each named method's energies on r²SCAN+rVV10's structures, with a value for each temperature. The spread is the range of the methods' logarithms. rev-vdW-DF2 and optB88-vdW are close kin, so their agreement shows little. Gases are ideal, with their translation, rigid rotation, symmetry number and spin. Calculated vibrations are r²SCAN+rVV10's harmonic ones, of the whole molecule and of the surface's light atoms that it engages. A small imaginary one counts as real, and any under 50 cm⁻¹ is raised to that. Every site is taken to cover 0.2 nm², to match the calculated one, to ignore its neighbours and to trap each molecule that strikes it while it's empty. Desorption follows from that by detailed balance. “At once” marks a constant over kT/h, about 10¹³ s⁻¹, where this theory fails and no spread is given. A reaction's rate is how fast an unreacted site is converted for good, if that were its only reaction. A product can fall back until its by-product leaves, or until a further step uses it up, which is assumed to take a second. Only the time that a site spends unreacted is counted, so a rate can exceed that step's. The rate includes the wait for a molecule, so it can't exceed the collisions, and methods that all reach that limit may still differ on the barrier. Tunnelling, other conformers and a weakly bound molecule's free gliding are left out, so the spread isn't the whole error. These are single steps on an ideal face, and not rates of growth.", "celsius": [400, 500, 600], "pressures_Pa": {"precursor": 10}}, "surfaces": {"bare Si": {"is": "bare Si(100), with buckled dimers (p(2×2))", "note": "The p(2×2) buckling stands in for the real face's closely related c(4×2).", "slab's_band_edges_from_the_vacuum_eV": {"r²SCAN+rVV10": {"highest_filled": -5.35, "lowest_empty": -4.9}, "HSE06-D3(BJ)": {"highest_filled": -5.51, "lowest_empty": -4.7}}}, "Si₃N₄": {"is": "amorphous Si₃N₄ with 4.3 NH₂ and 4.3 NH per nm²", "note": "This is one patch of 1.2 nm² of one glass, whose sites differ from each other and from other patches'. Its top has tetrahedra that share an edge, which may be unusually reactive.", "slab's_band_edges_from_the_vacuum_eV": {"r²SCAN+rVV10": {"highest_filled": -4.53, "lowest_empty": -0.76}, "HSE06-D3(BJ)": {"highest_filled": -5.15, "lowest_empty": -0.75}}}}, "precursor_on_the_clean_surfaces": {"bare Si": {"cell": "1.18 nm², 72 atoms before the gas, 2×2 k-points and 510 eV", "doubts": ["Scissions were searched for within a row of dimers. One across the trough between two rows is given only if a pose fell that way, and its top might be lower, as one molecule's was by 0.25 eV."], "whole_molecule": {"held_by": "one of its H, which bridges to the face's Si", "shortest_distances_Å": {"its H to the face's Si": 1.78}, "its_most_stretched_bond": "Ge–H, by 7%", "binding_energy_eV": {"r²SCAN+rVV10": -0.48, "rev-vdW-DF2": -0.42, "optB88-vdW": -0.48, "HSE06-D3(BJ)": -0.6, "spread": "0.18 eV (38%)"}, "vibrations": "calculated", "desorption": {"log10_prefactor_per_second_at_500_C": 14.4, "log10_rate_constant_per_second": {"r²SCAN+rVV10": [11.8, 12.2, 12.4], "rev-vdW-DF2": [12.2, 12.5, 12.7], "optB88-vdW": [11.9, 12.2, 12.4], "HSE06-D3(BJ)": [10.9, 11.4, 11.7], "spread": [1.3, 1.1, 1.0]}}}, "fastest_reaction_by_r²SCAN+rVV10_at_500_C": {"equation": "GeH₄ → GeH₃* + H* (one of its paths)", "sort": "scission of its Ge–H bond", "lengths_at_its_top_Å": {"Ge–H, parting": 1.81, "Ge–Si, forming": 2.97, "H–Si, forming": 1.6}, "barrier_eV": {"r²SCAN+rVV10": 0.35, "rev-vdW-DF2": 0.37, "optB88-vdW": 0.39, "HSE06-D3(BJ)": 0.4, "spread": "0.05 eV (14%)"}, "top_eV": {"r²SCAN+rVV10": -0.13, "rev-vdW-DF2": -0.06, "optB88-vdW": -0.09, "HSE06-D3(BJ)": -0.21, "spread": "0.15 eV (115%)"}, "reaction_energy_eV": {"r²SCAN+rVV10": -2.37, "rev-vdW-DF2": -2.14, "optB88-vdW": -2.23, "HSE06-D3(BJ)": -2.42, "spread": "0.28 eV (12%)"}, "vibrations": "calculated", "log10_prefactor_per_second_at_500_C": 12.4}, "log10_rate_of_the_fastest_reaction_per_site_per_second": {"r²SCAN+rVV10": [2.4, 2.3, 2.0], "rev-vdW-DF2": [1.8, 1.8, 0.9], "optB88-vdW": [2.1, 2.0, 1.4], "HSE06-D3(BJ)": [2.9, 2.8, 2.4], "spread": [1.1, 1.0, 1.5]}, "other_reactions": [{"equation": "GeH₄ → GeH₃* + H* (one of its paths)", "doubts": ["Some of these results are doubtful; see the notes after them."], "r²SCAN+rVV10": {"reaction_energy_eV": -2.2}, "notes_on_the_results": {"doubts": ["No path was found.", "Its reaction energy is that of a lower form of the product, to which no way was calculated."]}}]}, "Si₃N₄": {"cell": "1.16 nm², 105 atoms before the gas, 1×1 k-points and 510 eV", "whole_molecule": {"held_by": "no bond or hydrogen bond, going by distances", "shortest_distances_Å": {"its Ge to the face's N": 3.11}, "bader_charge_of_the_bound_molecule_e": -0.01, "binding_energy_eV": {"r²SCAN+rVV10": -0.34, "rev-vdW-DF2": -0.3, "optB88-vdW": -0.4, "HSE06-D3(BJ)": -0.45, "ωB97M-V": -0.39, "spread": "0.15 eV (44%)"}, "vibrations": "calculated", "desorption": {"log10_prefactor_per_second_at_500_C": 14.1, "log10_rate_constant_per_second": {"r²SCAN+rVV10": [12.8, 13.0, 13.1], "rev-vdW-DF2": [13.1, "at once", "at once"], "optB88-vdW": [12.4, 12.6, 12.8], "HSE06-D3(BJ)": [12.0, 12.2, 12.5], "ωB97M-V": [12.4, 12.7, 12.8], "spread": [1.1, null, null]}}}, "fastest_reaction_by_r²SCAN+rVV10_at_500_C": {"equation": "N–H* + GeH₄ → N–GeH₃* + H₂", "sort": "exchange of its H with the face's N–H", "lengths_at_its_top_Å": {"N–H, parting": 1.04, "Ge–H, parting": 2.26, "H–H, forming": 1.71, "Ge–N, forming": 1.95}, "barrier_eV": {"r²SCAN+rVV10": 1.97, "rev-vdW-DF2": 1.87, "optB88-vdW": 1.93, "HSE06-D3(BJ)": 1.94, "ωB97M-V": 2.09, "spread": "0.22 eV (11%)"}, "top_eV": {"r²SCAN+rVV10": 1.64, "rev-vdW-DF2": 1.57, "optB88-vdW": 1.53, "HSE06-D3(BJ)": 1.49, "ωB97M-V": 1.7, "spread": "0.21 eV (13%)"}, "reaction_energy_with_the_by_product_in_the_gas_eV": {"r²SCAN+rVV10": 0.02, "rev-vdW-DF2": -0.01, "optB88-vdW": -0.1, "HSE06-D3(BJ)": -0.04, "ωB97M-V": 0.0, "spread": "0.12 eV"}, "desorption_barrier_of_the_by_product_eV": {"r²SCAN+rVV10": 0.1, "rev-vdW-DF2": 0.1, "optB88-vdW": 0.13, "HSE06-D3(BJ)": 0.13, "ωB97M-V": 0.13, "spread": "0.03 eV (30%)"}, "vibrations": "calculated", "log10_prefactor_per_second_at_500_C": 11.2}, "log10_rate_of_the_fastest_reaction_per_site_per_second": {"r²SCAN+rVV10": [-11.3, -9.7, -8.4], "rev-vdW-DF2": [-10.7, -9.2, -8.0], "optB88-vdW": [-10.5, -9.0, -7.8], "HSE06-D3(BJ)": [-10.2, -8.7, -7.6], "ωB97M-V": [-11.8, -10.1, -8.8], "spread": [1.6, 1.4, 1.2]}, "other_reactions": [{"equation": "GeH₄ → GeH₃* + H*, with the H going to the face's N, opening one of the face's Si–N bonds", "r²SCAN+rVV10": {"top_eV": 0.7, "reaction_energy_eV": -0.01}, "notes_on_the_results": {"doubts": ["At 500 °C its product mostly falls back."]}}]}}, "comparison": {"about": "These are calculated steps on ideal slabs, and no forecast of whether or where a film grows, even where the methods agree. A rule that we built on such steps called 22 of 50 published cases of selective deposition rightly (44%), where always saying “no selectivity” gets 25. What follows comes from the same states as the rates above. The precursor's uptake is how often an empty site gains it for at least a second. Where the bound molecule stays that long, every collision is assumed to count, less any that a calculated saddle before that state turns back. Otherwise it's the collisions times the chance of its likeliest reaction that leaves its central atom there. It has a range where a product can fall back or carry that atom off, or where the whole molecule, if it ignored its neighbours, would fill most sites but leaves within a second, as the further step that uses that state up takes a second or no time. Where r²SCAN+rVV10 has a by-product leave within that second, its calculated exit is the further step, and gives no range.", "log10_of_the_precursor's_uptake_on_bare Si_over_that_on_Si₃N₄": {"r²SCAN+rVV10": ["6.8 to 13.7", "5.9 to 12.0", "4.9 to 10.5"], "rev-vdW-DF2": ["5.8 to 12.6", "4.9 to 11.0", "3.5 to 8.9"], "optB88-vdW": ["5.7 to 12.6", "5.0 to 11.0", "3.8 to 9.2"], "HSE06-D3(BJ)": ["6.3 to 13.1", "5.5 to 11.5", "4.5 to 9.9"], "spread": [1.1, 1.0, 1.6]}, "at_500_C": "By r²SCAN+rVV10, on bare Si the precursor is taken up by reacting (GeH₄ → GeH₃* + H* (one of its paths)), at about 10^2 s⁻¹. On bare Si a reaction whose path wasn't found could be faster. On Si₃N₄ the precursor is taken up by reacting (N–H* + GeH₄ → N–GeH₃* + H₂), at about 10^-10 s⁻¹, or at about 10^-4 s⁻¹ if the product of another path (GeH₄ → GeH₃* + H*, with the H going to the face's N, opening one of the face's Si–N bonds), which can fall back, is used up at once. Its calculated uptake is at least tenfold faster on bare Si by all 4 methods."}, "run_times": {"about": "Measured hours of all the calculations that this pair draws on, most of which other records share. A card is a GPU.", "programs": ["dft", "dft", "PET-MAD-S 1.6.0", "simple-dftd3 1.7"], "r²SCAN+rVV10": {"core_hours": 77.07}, "rev-vdW-DF2": {"core_hours": 4.42}, "optB88-vdW": {"core_hours": 4.82}, "HSE06-D3(BJ)": {"core_hours": 18.56}, "ωB97M-V": {"core_hours": 27.2, "card_hours": 0.01}, "searches, and other runs": {"core_hours": 94.89, "card_hours": 0.08}}}